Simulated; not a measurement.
{"formula": "Cs3RbV2Br9", "space_group": "C2/m", "property": "electric field gradients and quadrupole couplings", "method": {"name": "r²SCAN+U+rVV10 (U = 1 eV on V)", "program": "dft", "known_error": "In our tests on 74 crystals, none a known magnet or with a U, 83 quadrupole couplings lay typically 10% from the measured ones, but small ones can be far off, and in four salts with nearly degenerate d orbitals Fe's Mössbauer splittings were mostly 1.6 to 3 times too large."}, "notes": ["The gradients are for atoms at rest. Vzz is the tensor's principal value of largest size. A coupling is the size of eQVzz/h, for the isotope's tabulated quadrupole moment Q (Stone, IAEA, INDC(NDS)-0833, 2021). A site's number counts its element's sites in the structure's order.", "The gradients are those of the magnetic state, whose order, uneven filling of the orbitals or slight distortion can give a site a gradient or an asymmetry that the structure's symmetry forbids. Where it makes a site's atoms differ, the largest is given. An NQR line leaves out the hyperfine field of that order, which would split it.", "The remaining notes are on the crystal's structure and ground state.", "In our tests on five chlorides and bromides, the gap in r²SCAN with a U was up to 1.5 eV too narrow.", "r²SCAN+U+rVV10 can choose the wrong magnetic order, or give one to a crystal that really has none.", "With a U, an order of the d orbitals can distort a crystal far more than it really does."], "caution": "The crystal's structure or ground state is in some doubt; see the notes after the results.", "structure": {"cell": {"a": 13.169, "b": 7.695, "c": 10.323, "beta": 90.4}, "sites": [["Cs", "2a", 0, 0, 0], ["Cs", "4i", 0.3321, 0, 0.2994], ["Rb", "2c", 0, 0, 0.5], ["V", "4i", 0.3354, 0, 0.8504], ["Br", "2b", 0, 0.5, 0], ["Br", "4e", 0.25, 0.25, 0], ["Br", "4i", 0.1765, 0, 0.7138], ["Br", "8j", 0.0871, 0.2641, 0.2886]], "relaxed_in": "r²SCAN+U+rVV10 (U = 1 eV on V)", "starting_structure": "a calculated one from the Alexandria database"}, "values": {"sites": {"Cs1": {"Vzz_1e21_V_per_m2": -1.51, "asymmetry": 0.52, "isotope": "133Cs", "quadrupole_coupling_size_MHz": 0.125, "highest_NQR_line_MHz": 0.026}, "Cs2": {"Vzz_1e21_V_per_m2": 4.22, "asymmetry": 0.06, "isotope": "133Cs", "quadrupole_coupling_size_MHz": 0.35, "highest_NQR_line_MHz": 0.075}, "Rb": {"Vzz_1e21_V_per_m2": -3.13, "asymmetry": 0.13, "isotope": "87Rb", "quadrupole_coupling_size_MHz": 10.1, "highest_NQR_line_MHz": 5.07}, "V": {"Vzz_1e21_V_per_m2": -3.54, "asymmetry": 0.15, "isotope": "51V", "quadrupole_coupling_size_MHz": 4.46, "highest_NQR_line_MHz": 0.953}, "Br1": {"Vzz_1e21_V_per_m2": 23.2, "asymmetry": 0.45, "Vzz_axis": "towards a neighbouring V", "isotope": "79Br", "quadrupole_coupling_size_MHz": 173, "highest_NQR_line_MHz": 89.5}, "Br2": {"Vzz_1e21_V_per_m2": 25.2, "asymmetry": 0.07, "Vzz_axis": "towards a neighbouring V", "isotope": "79Br", "quadrupole_coupling_size_MHz": 188, "highest_NQR_line_MHz": 94.1}, "Br3": {"Vzz_1e21_V_per_m2": 16.7, "asymmetry": 0.18, "Vzz_axis": "towards a neighbouring V", "isotope": "79Br", "quadrupole_coupling_size_MHz": 124, "highest_NQR_line_MHz": 62.6}, "Br4": {"Vzz_1e21_V_per_m2": 17.2, "asymmetry": 0.14, "Vzz_axis": "towards a neighbouring V", "isotope": "79Br", "quadrupole_coupling_size_MHz": 129, "highest_NQR_line_MHz": 64.6}}}, "ground_state": {"method": "r²SCAN+U+rVV10", "program": "dft", "energy_above_hull_meV_per_atom": 73, "magnetic_order": "antiferromagnetic"}, "notes_on_the_results": {"notes": ["By Löwdin's projections, Br1's p orbital along the axis of Vzz holds 1.72 electrons, and the two across it 1.86 each on average; Br2's p orbital along the axis of Vzz holds 1.73 electrons, and the two across it 1.87 each on average; Br4's p orbital along the axis of Vzz holds 1.74 electrons, and the two across it 1.88 each on average. These counts move charge from anions to cations, so they compare only between sites with like neighbours, and to about 0.03 electron. In our tests an imbalance of under 0.2 electron followed the gradient poorly.", "The remaining notes are on the crystal's structure and ground state.", "The crystal's relaxation began in space group P-3m1 with 15 atoms in the primitive cell, and didn't keep that symmetry.", "The electrons with a U may settle in several states, and this is the lowest that a search found in this cell."]}, "run_times": {"this_property": ["r²SCAN+U+rVV10 single point with electric field gradients (30 atoms, 144 k-points, spin-polarised): 1.8 min on 16 vCPUs (Intel Xeon).", "r²SCAN+U+rVV10 single point (30 atoms, 144 k-points, spin-polarised): 2.5 min on 16 vCPUs (Intel Xeon).", "Together these used 67 vCPU-minutes."]}}